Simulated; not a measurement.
{"formula": "Li2CdGeS4", "space_group": "Pmn2_1", "property": "relaxed structure and ground state", "method": {"name": "r²SCAN0", "program": "dft", "in_general": "The crystal is relaxed with density functional theory in a plane-wave PAW code, using r²SCAN0, a hybrid of r²SCAN with a quarter of exact exchange, with spin. DFT starts from a learned potential's guess (PET-MAD or PET-OMat) where that lies near the starting structure, and from the starting structure too where the guess goes far. A few collinear magnetic orders are tried wherever a moment survives, and the relaxation keeps the starting symmetry unless such an order lowers it. All this is at 0 K, for perfectly ordered crystals, without zero-point energy, spin–orbit coupling, a Hubbard U or long-range dispersion forces. Here r²SCAN relaxes each crystal first and searches its magnetic orders. r²SCAN0 then relaxes it again on a coarser k-mesh, and its energy is corrected to the usual mesh by the change that r²SCAN shows between the two. In HSE06, where we tested it, that leaves an error of about 2 meV per atom in an insulator, and up to 20 in a metal. Where both functionals give a crystal no moments and a gap of over 0.15 eV, and r²SCAN shows that the coarser mesh displaces its structure, that is corrected in the same way."}, "structure": {"cell": {"a": 7.742, "b": 6.84, "c": 6.376}, "sites": [["Li", "4b", 0.246, 0.1699, 0], ["Cd", "2a", 0, 0.3521, 0.499], ["Ge", "2a", 0, 0.6743, 1.0014], ["S", "2a", 0, 0.3668, 0.8987], ["S", "2a", 0, 0.6926, 0.3469], ["S", "4b", 0.2287, 0.8311, 0.8804]], "relaxed_in": "r²SCAN0", "starting_structure": "a measured one from the Crystallography Open Database", "before_relaxation": {"space_group": "Pmn2_1", "cell": {"a": 7.737, "b": 6.85, "c": 6.369}, "sites": [["Li", "4b", 0.2454, 0.1689, 0], ["Cd", "2a", 0, 0.3525, 0.4947], ["Ge", "2a", 0, 0.6739, 0.9981], ["S", "2a", 0, 0.3659, 0.8947], ["S", "2a", 0, 0.6928, 0.3441], ["S", "4b", 0.2293, 0.8313, 0.8768]]}}, "values": {"volume_Å3_per_atom": 21.1, "density_g_per_cm3": 3.22, "formation_energy_eV_per_atom": -1.062, "band_gap_eV": 4.49, "least_direct_gap_eV": 4.49, "magnetic_order": "none"}, "measured": ["Measured at an unlisted temperature: a = 7.737 Å, b = 6.850 Å and c = 6.369 Å (Lekse et al., Inorganic Chemistry, 2009; COD 4302973). The relaxed volume is the same. In the measured cell, the relaxed fractional coordinates put every atom within 0.02 Å of its measured place."], "notes_on_the_results": {"notes": ["Relaxed Li₂CdGeS₄: space group Pmn2_1, 16 atoms in the primitive cell, 21.10 Å³ per atom, 3.22 g/cm³", "Neighbours: Li has 4 S at 2.39 to 2.44 Å [LiS₄ tetrahedron, angles 107 to 114°]. Cd has 4 S (1 at 2.52, 1 at 2.55 and 2 at 2.56 Å) [CdS₄ tetrahedron]. Ge has 4 S (1 at 2.20 and 3 at 2.21 Å) [GeS₄ tetrahedron]. S1 has 1 Ge at 2.20 Å, 2 Li at 2.42 Å and 1 Cd at 2.55 Å. S2 has 1 Ge at 2.21 Å, 2 Li at 2.39 Å and 1 Cd at 2.52 Å. S3 has 1 Ge at 2.21 Å, 2 Li at 2.43 and 2.44 Å and 1 Cd at 2.56 Å. The shortest Li–Li distance is 3.81 Å, Li–Cd 3.82 Å, Cd–Ge 3.86 Å and Li–Ge 3.89 Å.", "Formation energy: −1.062 eV per atom, from bcc Li (space group Im-3m), hcp Cd (space group P6_3/mmc), Ge (space group Fd-3m) and orthorhombic S₈ (space group Fddd).", "Magnetism: no moments.", "r²SCAN had relaxed the crystal to 21.33 Å³ per atom.", "Band gap (r²SCAN0): 4.49 eV, direct, at Γ. On this structure r²SCAN's gap is 2.90 eV, and direct."]}, "run_times": {"this_calculation": ["r²SCAN single point, 4 runs (16 atoms): from 14 s (3×3×3 k-mesh) to 45 s (120 k-points) on 4 vCPUs (Intel Xeon), summing to 2.3 min.", "r²SCAN relaxation (16 atoms, 36 k-points, 4 steps): 32 s on 4 vCPUs (Intel Xeon).", "r²SCAN0 relaxation (16 atoms, 3×3×3 k-mesh, 5 steps): 1.9 min on 16 vCPUs (Intel Xeon).", "r²SCAN single point with band energies (16 atoms, 36 k-points, bands at 55 k-points): 8 s on 16 vCPUs (AMD EPYC).", "r²SCAN single point with band energies (16 atoms, 36 k-points, bands at 4 k-points): 18 s on 4 vCPUs (Intel Xeon).", "r²SCAN0 single point with band energies (16 atoms, 36 k-points, bands at 4 k-points): 26 s on 16 vCPUs (AMD EPYC).", "Together these used 51 vCPU-minutes."]}}